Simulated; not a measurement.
{"formula": "V2CoB2", "space_group": "P4/mbm", "property": "plasma frequency and Fermi velocity", "method": {"name": "r²SCAN", "program": "The DFT code and BoltzTraP2 26.3.1", "known_error": "In our tests on 28 metals, its plasma frequencies missed the measured ones by 13% in the median and were mostly too high, most of all in the magnets Fe and FeSn, at 1.7 and 2.6 times the measured."}, "notes": ["BoltzTraP2 interpolated the bands from 518 irreducible k-points. The sums over the Fermi surface are at 300 K, without spin–orbit coupling. The plasma frequency is Drude's, unscreened. All electrons are taken to have one mean free path λ, which isn't calculated. Correlations that make electrons heavier are left out.", "These are the figures of the magnetic order that is given, and can change much with that order.", "The remaining notes are on the crystal's structure and ground state.", "r²SCAN puts the magnetic metals Cr, Fe and Co too low in energy beside many of their compounds, so one that has been made can seem unstable, most of all where that element is among its competing phases.", "r²SCAN can give a metal moments that are too large, or that the real one lacks, and can choose the wrong order."], "values": {"plasma_frequency_eV": 3.31, "rms_fermi_velocity_1e5_m_per_s": 3.31, "resistivity_times_mean_free_path_1e-16_ohm_m2": 15.8, "lowest_plasma_frequency_eV": 3.09, "highest_plasma_frequency_eV": 3.7, "resistivity_times_mean_free_path_along_best_axis_1e-16_ohm_m2": 13.0, "resistivity_times_mean_free_path_along_worst_axis_1e-16_ohm_m2": 17.7, "spin_polarisation_of_current_percent": 14}, "structure": {"cell": {"a": 5.524, "c": 3.048}, "sites": [["V", "4g", 0.1779, 0.6779, 0], ["Co", "2b", 0, 0, 0.5], ["B", "4h", 0.3872, 0.8872, 0.5]], "relaxed_in": "r²SCAN", "starting_structure": "a calculated one from the Alexandria database"}, "ground_state": {"method": "r²SCAN", "program": "dft", "energy_above_hull_meV_per_atom": 42, "magnetic_order": "ferromagnetic"}, "notes_on_the_results": {"notes": ["The plasma frequency is 3.09 eV in the ab plane and 3.70 along c, with a root mean square of 3.31.", "The resistivity times λ is 17.7 × 10⁻¹⁶ Ω m² in the ab plane and 13.0 along c, with a harmonic mean of 15.8.", "The mean plasma frequency is 2.49 eV for the majority spin and 2.17 eV for the minority spin, which add in squares. In these sums the two spins have 0.20 and 0.16 states per eV and atom, with root-mean-square velocities of 3.34 and 3.28 × 10⁵ m/s. With one relaxation time, the current's spin polarisation is 14%, in favour of the majority spin."]}, "run_times": {"this_property": ["r²SCAN single point with band energies, 5 runs (10 atoms, 980 k-points, spin-polarised): from 11 s (bands at 90 k-points) to 25 s (bands at 320 k-points) on 16 vCPUs (AMD EPYC), summing to 97 s.", "BoltzTraP2, band interpolation and Boltzmann transport, 3 runs (10 atoms): from 4 s (10 bands, 90 irreducible k-points) to 8 s (11 bands, 518 irreducible k-points) on 4 vCPUs (AMD EPYC), summing to 17 s.", "Together these used 27 vCPU-minutes."]}}